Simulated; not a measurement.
{"formula": "Mg5Pd", "space_group": "Cmmm", "property": "orbital make-up of the electronic states", "method": {"name": "r²SCAN, with Löwdin's projections of the states", "program": "our DFT code", "known_error": "In our tests on 61 crystals, our DFT code and VASP agreed within 0.05 eV on a centre and 1 point on a share nine times in ten, but another choice of orbitals often changes a share by 10 to 60% of itself, and typically moves a centre by 0.1 eV, or by 0.3 for an early metal's d and 0.7 for a metal's p."}, "notes": ["Our DFT code projects the states on free atoms' orbitals, made orthogonal by Löwdin's method, and our own script averages over energy, so counts and shares are approximate.", "A shell's centre is the mean energy of the middle 80% of its filled states, over all its element's atoms, and its marks are the means around their 10% and 90% points. Its count includes its share of the bonds, so a formally empty shell has one too.", "Energies are from the Fermi level, and states are counted down to −12 eV. A shell may have gaps between its marks, so its centre is a mean and needn't be a level. Weight in a distant band can pull a mark far out, and the centre too.", "Densities of states are of both spins, and are converged to about 5%, except beside narrow peaks and in dips. Those at the Fermi level are averaged over about 0.1 eV, so beside a steep edge they take in its tail."], "caution": "Some of these results are doubtful; see the notes after them.", "structure": {"cell": {"a": 4.636, "b": 10.832, "c": 4.638}, "sites": [["Mg", "2a", 0, 0, 0], ["Mg", "4i", 0, 0.3455, 0], ["Mg", "4j", 0, 0.1553, 0.5], ["Pd", "2c", 0.5, 0, 0.5]], "relaxed_in": "r²SCAN", "starting_structure": "a calculated one from the Alexandria database"}, "values": {"filled_shells": {"Pd 4d": {"electrons_per_atom": 9.7, "centre_eV": -3.16, "lower_mark_eV": -3.9, "upper_mark_eV": -2.2}}, "states_at_the_fermi_level_per_eV_per_atom": 0.28, "mean_states_per_eV_per_atom_in_ranges_from_the_fermi_level": {"−1.5 to 0 eV": 0.36, "−0.3 to 0 eV": 0.3, "0 to 0.3 eV": 0.27, "0 to 1.5 eV": 0.3}, "shares_at_the_fermi_level_percent": {"Pd 4d": 5, "the rest": 95}, "states_at_the_fermi_level_per_eV_per_atom_of_its_element": {"Pd 4d": 0.09}}, "ground_state": {"method": "r²SCAN", "program": "our DFT code", "energy_above_hull_meV_per_atom": 56, "magnetic_order": "none"}, "notes_on_the_results": {"notes": ["Within 1.5 eV of the Fermi level the density of states, per eV and atom and averaged over about 0.1 eV, is highest (0.41) at −1.35 eV. Within 1.5 eV of the Fermi level it is lowest (0.24) at +0.40 eV.", "The rest of the states lies in shells that aren't named, such as most elements' outer s, or in no orbital, as between the atoms. At the Fermi level it is so large that the named shells are a poor description. Most metals' empty p shells aren't projected on, so their neighbours' counts and shares take in part of that weight.", "The remaining notes are on the crystal's structure and ground state.", "The crystal's relaxation moved far from the starting structure.", "Another structure of this formula, one from Alexandria in space group P4/mmm, lies 17 meV per atom below the crystal."]}, "run_times": {"this_property": ["Our DFT code, r²SCAN single point with density of states (6 atoms, 8×8×8 k-mesh, 3,584-point k-mesh for the density of states): 27 s on 16 vCPUs (Intel Xeon)."]}}